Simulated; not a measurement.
{"material": "amorphous SiO₂/largely crystalline HfO₂ with an oxide layer of 50% Al and 50% Ti, at 3.6×10¹⁴ cations/cm²", "family": "thinner and thicker dipole layers between amorphous silica and largely crystalline hafnia", "design": {"dopant": "Al", "codopant": "Ti", "share": 50, "cations": 4}, "added_cations_1e14_per_cm2": {"Al": 1.81, "Ti": 1.81}, "method": "Learned potentials made this structure. NEP89 quenched the two films, and PET-MAD relaxed them, and then, with every mass set to 25 u, melted the middle of the stack at 5000 K, held it at 3200 K for 4.5 ps, cooled it to 1400 K in 9 ps and then to 100 K, and relaxed it. r²SCAN at 500 eV (PAW, Γ point, dipole correction) then relaxed it for up to 12 steps, towards 0.12 eV/Å. Atoms tagged 0 stayed where the potentials put them, and those tagged 2 moved as one body. The undoped stacks' and crystalline oxides' values were calculated beforehand in the DFT code, with the same PAW files. A threshold shift is the vacuum step of a blank, which is the same stack with a layer of HfO₂, less this stack's. The blank's layer has as many cations as this one. What HSE06 adds to the blank is taken from a blank with eight. No cell was tested for whether bonds still join the silica to the hafnia.", "check_against_measurements": "At this dose the method failed its check. With La, Al and Y, mean shifts from the blank were 0.165 V off, where predicting no shift gives 0.166, though the three came out in the measured order. From the stack with no layer, which wasn't the check's zero, they were 0.05 V off. The measured values were interpolated or scaled from other doses, and the other elements and quantities are unchecked at this one. Measured with Al alone, in other stacks: +40 mV for each 10¹⁴/cm² (Suarez-Segovia et al., IEEE Electron Device Letters), and +0.12 V for 0.56 nm of its oxide (Zheng et al., IEEE Transactions on Electron Devices, 2022). Measured with Ti alone, in other stacks: about +0.25 V for 1 nm of its oxide (Maeng et al., Applied Physics Letters 96, 082905, 2010).", "limits": "There is no silicon channel, gate metal or fixed charge, and the layer was put at the interface by hand. The potentials have no explicit long-range electrostatics. PET-MAD's energies favour large dipoles more than r²SCAN's do, so it probably exaggerates differences between layers. The slab's free faces can set its gap. The melt's height is fixed by an assumed volume for each oxide, which the added thickness mostly repeats.", "note": "This is one small glass. Its step scatters from glass to glass by 0.6 to 1.2 V, depending on the layer, so only the mean of many is a prediction. A state's shares are as the DFT code divides it among the atoms, and another division would give other shares.", "zero_of_the_shifts": "The blank only adds HfO₂ to HfO₂, which should shift nothing, yet its vacuum step lies 0.21 ± 0.05 V from that of the stack with no layer, for an unknown cause. So the zero of these shifts is unsure by about that much, and those from the blank were mostly more negative than the measured ones.", "threshold_shift_of_all_cells_V": {"mean": 0.027, "standard_error": 0.071, "cells": 127, "mean_from_the_stack_with_no_layer": 0.244}, "r2SCAN": {"vacuum_step_hafnia_less_silica_eV": -1.306, "slab_gap_eV": 3.923, "highest_filled_state_shares": {"O": 0.95, "Si": 0.0, "Hf": 0.05, "Ti": 0.0, "Al": 0.0}, "lowest_empty_state_shares": {"O": 0.22, "Si": 0.0, "Hf": 0.07, "Ti": 0.7, "Al": 0.0}, "threshold_shift_V": 0.134, "largest_force_left_eV_per_angstrom": 0.06, "dopants": {"Al": {"effective_coordination_number": 4.39, "oxygen_bond_angstrom": 1.813, "share_of_its_oxygens_on_Si": 0.67, "share_of_its_oxygens_on_Hf": 0.44}, "Ti": {"effective_coordination_number": 3.84, "oxygen_bond_angstrom": 1.834, "share_of_its_oxygens_on_Si": 0.33, "share_of_its_oxygens_on_Hf": 0.67}}, "Si_O_Si_bridges": 43, "oxygens_on_one_Si": 10, "O_O_bonds": 0}, "structure_from_the_learned_potentials": {"cell_angstrom": [10.5, 10.5, 28.0], "elements": "O Si O Si O O O Si O O Si Si O O Si Si O Si O Si O O O O O O Si O O Si Si O Si O O O O O O O O O Si O Si Si Si Si O O O O O O O O Si Si O O O O Si Si O O Si O O O O Si O O Hf O Hf O O O O O O O Hf Hf O Hf O O O O O O O O O O O Hf O Hf O O O Hf Hf O Hf O Hf O O O O Hf O O O O O Hf Hf Hf O Hf O Hf O O O O O Hf Hf O Hf Hf Hf O Hf O Hf O O Ti O Al O O O Ti Al O O", "tags": "10011010111001110001011000111001110010000001100101111000100010110011111012112111111111122212211122222221211122212221212122211111222121122221112211111111111", "positions_angstrom": [[8.502, 8.414, 12.889], [8.084, 5.656, 6.703], [2.458, 1.23, 7.899], [0.729, 1.482, 12.048], [4.228, 6.356, 10.084], [4.621, 7.228, 5.608], [2.643, 2.896, 9.911], [8.967, 0.831, 7.287], [3.246, 6.878, 12.747], [8.618, 6.702, 10.821], [3.292, 2.945, 11.398], [7.81, 8.662, 6.904], [7.625, 8.585, 8.537], [1.082, 8.657, 12.839], [3.19, 6.076, 11.289], [6.842, 9.576, 9.726], [8.011, 5.58, 8.331], [2.859, 3.557, 5.87], [8.404, 7.239, 6.376], [10.048, 5.167, 14.269], [5.014, 1.647, 7.346], [1.158, 10.076, 15.609], [9.919, 2.298, 11.645], [6.356, 9.006, 6.272], [0.539, 3.223, 8.067], [4.599, 8.04, 8.071], [6.284, 1.98, 11.038], [9.119, 4.324, 10.34], [0.694, 6.067, 13.492], [5.016, 5.669, 6.022], [3.93, 6.607, 8.497], [6.831, 8.532, 10.949], [1.241, 7.353, 9.332], [3.375, 4.537, 11.729], [9.648, 1.973, 6.338], [4.716, 5.544, 7.6], [0.906, 0.462, 10.795], [10.43, 6.488, 9.055], [6.643, 5.344, 5.938], [5.637, 10.237, 8.861], [2.336, 6.854, 8.255], [2.965, 3.714, 7.481], [6.07, 1.26, 8.492], [7.347, 2.917, 11.848], [4.672, 0.081, 14.08], [10.417, 3.417, 6.549], [4.815, 8.59, 6.542], [1.68, 7.316, 13.434], [9.85, 0.458, 8.582], [9.316, 9.31, 10.56], [5.95, 10.294, 13.074], [2.094, 2.328, 12.288], [1.783, 6.737, 10.766], [3.967, 4.629, 5.275], [7.546, 1.38, 7.845], [0.984, 8.976, 9.147], [8.419, 8.196, 11.315], [3.644, 0.997, 6.757], [3.87, 9.921, 6.327], [9.304, 4.615, 6.318], [4.744, 2.197, 11.681], [1.226, 3.705, 5.566], [9.054, 5.759, 9.582], [8.895, 3.524, 11.745], [8.76, 9.914, 6.499], [3.258, 1.998, 5.51], [0.006, 10.092, 9.776], [4.933, 7.663, 19.028], [5.958, 2.491, 9.537], [9.266, 4.371, 13.055], [0.478, 0.735, 13.473], [2.073, 2.758, 8.434], [4.926, 6.746, 15.766], [3.223, 9.032, 20.903], [6.904, 5.866, 18.77], [8.46, 7.611, 19.092], [1.471, 7.918, 21.189], [1.448, 7.641, 19.128], [1.265, 10.434, 18.477], [2.85, 2.498, 16.878], [8.889, 6.023, 14.984], [6.974, 2.15, 16.941], [4.956, 1.85, 18.981], [6.52, 4.353, 14.938], [3.105, 1.236, 18.408], [3.352, 6.179, 18.674], [3.568, 9.986, 17.465], [10.222, 0.005, 22.292], [8.47, 4.103, 22.718], [4.969, 4.102, 22.725], [4.772, 9.167, 14.981], [8.473, 1.297, 22.667], [1.473, 9.357, 22.715], [3.08, 7.485, 17.226], [8.572, 1.803, 14.463], [5.029, 5.094, 18.562], [10.22, 9.032, 20.902], [8.47, 9.354, 22.718], [4.971, 6.545, 22.668], [3.222, 5.252, 22.294], [10.218, 1.255, 20.707], [3.223, 0.002, 22.294], [1.468, 6.546, 22.66], [8.468, 2.314, 19.145], [1.467, 1.298, 22.664], [10.108, 1.141, 18.661], [10.23, 6.452, 18.606], [8.709, 5.107, 18.442], [6.721, 0.003, 22.294], [3.224, 3.783, 20.903], [8.469, 2.667, 21.192], [8.643, 10.298, 18.602], [6.717, 3.784, 20.904], [3.223, 1.256, 20.712], [4.972, 9.353, 22.721], [1.215, 3.504, 17.014], [6.716, 6.506, 20.712], [5.085, 1.438, 14.818], [6.719, 9.034, 20.902], [1.358, 2.489, 19.008], [10.221, 6.505, 20.707], [8.47, 7.918, 21.191], [6.72, 5.252, 22.296], [1.618, 8.908, 17.224], [6.411, 9.762, 17.635], [8.271, 8.777, 17.251], [7.371, 8.465, 15.293], [4.942, 8.458, 17.095], [1.474, 4.104, 22.717], [3.222, 6.506, 20.71], [4.974, 1.296, 22.67], [6.956, 7.004, 17.15], [8.472, 6.544, 22.662], [6.783, 2.435, 15.08], [6.878, 6.252, 15.182], [10.222, 3.781, 20.902], [4.971, 7.916, 21.193], [1.473, 2.667, 21.19], [10.222, 5.252, 22.291], [10.235, 7.884, 17.15], [6.849, 1.096, 18.557], [9.065, 10.186, 16.032], [4.97, 2.665, 21.194], [6.72, 1.258, 20.71], [2.457, 7.78, 14.784], [6.859, 8.784, 13.618], [1.471, 5.209, 18.102], [4.218, 7.494, 14.344], [10.36, 1.98, 16.788], [7.064, 0.538, 10.643], [5.907, 7.193, 13.502], [9.952, 0.916, 15.239], [1.662, 9.925, 13.929], [3.221, 10.49, 13.438], [0.401, 4.265, 15.33]]}, "structure_after_r2SCAN": {"cell_angstrom": [10.5, 10.5, 28.0], "elements": "O Si O Si O O O Si O O Si Si O O Si Si O Si O Si O O O O O O Si O O Si Si O Si O O O O O O O O O Si O Si Si Si Si O O O O O O O O Si Si O O O O Si Si O O Si O O O O Si O O Hf O Hf O O O O O O O Hf Hf O Hf O O O O O O O O O O O Hf O Hf O O O Hf Hf O Hf O Hf O O O O Hf O O O O O Hf Hf Hf O Hf O Hf O O O O O Hf Hf O Hf Hf Hf O Hf O Hf O O Ti O Al O O O Ti Al O O", "tags": "10011010111001110001011000111001110010000001100101111000100010110011111012112111111111122212211122222221211122212221212122211111222121122221112211111111111", "positions_angstrom": [[8.426, 8.395, 12.902], [8.084, 5.656, 6.703], [2.458, 1.23, 7.899], [0.681, 1.432, 12.106], [4.196, 6.347, 10.095], [4.621, 7.228, 5.608], [2.61, 2.878, 9.922], [8.967, 0.831, 7.287], [3.143, 6.831, 12.778], [8.608, 6.7, 10.824], [3.243, 2.916, 11.417], [7.81, 8.662, 6.904], [7.625, 8.585, 8.537], [0.934, 8.581, 12.854], [3.145, 6.056, 11.295], [6.837, 9.574, 9.726], [8.011, 5.58, 8.331], [2.859, 3.557, 5.87], [8.404, 7.239, 6.376], [9.928, 5.086, 14.333], [5.014, 1.647, 7.346], [0.904, 9.907, 15.658], [9.892, 2.271, 11.673], [6.356, 9.006, 6.272], [0.539, 3.223, 8.067], [4.599, 8.04, 8.071], [6.252, 1.976, 11.038], [9.13, 4.322, 10.349], [0.604, 5.999, 13.608], [5.016, 5.669, 6.022], [3.93, 6.607, 8.497], [6.798, 8.508, 10.928], [1.236, 7.355, 9.325], [3.315, 4.516, 11.735], [9.648, 1.973, 6.338], [4.716, 5.544, 7.6], [0.864, 0.421, 10.843], [10.43, 6.488, 9.055], [6.643, 5.344, 5.938], [5.637, 10.237, 8.861], [2.336, 6.854, 8.255], [2.965, 3.714, 7.481], [6.07, 1.26, 8.492], [7.322, 2.923, 11.817], [4.534, -0.021, 14.15], [10.417, 3.417, 6.549], [4.815, 8.59, 6.542], [1.562, 7.259, 13.46], [9.85, 0.458, 8.582], [9.272, 9.307, 10.554], [5.813, 10.185, 13.145], [2.055, 2.283, 12.313], [1.753, 6.731, 10.766], [3.967, 4.629, 5.275], [7.546, 1.38, 7.845], [0.984, 8.976, 9.147], [8.381, 8.19, 11.322], [3.644, 0.997, 6.757], [3.87, 9.921, 6.327], [9.304, 4.615, 6.318], [4.71, 2.187, 11.677], [1.226, 3.705, 5.566], [9.053, 5.757, 9.589], [8.872, 3.502, 11.739], [8.76, 9.914, 6.499], [3.258, 1.998, 5.51], [-0.015, 10.079, 9.784], [4.665, 7.431, 19.092], [5.944, 2.484, 9.536], [9.209, 4.323, 13.073], [0.394, 0.69, 13.532], [2.073, 2.758, 8.434], [4.728, 6.646, 15.753], [2.929, 8.753, 20.984], [6.583, 5.704, 18.807], [8.165, 7.392, 19.173], [1.176, 7.639, 21.269], [1.178, 7.406, 19.196], [0.961, 10.213, 18.527], [2.594, 2.263, 16.965], [8.732, 5.914, 15.023], [6.724, 1.951, 17.037], [4.663, 1.613, 19.074], [6.372, 4.25, 15.051], [2.812, 1.004, 18.498], [3.04, 5.971, 18.741], [3.278, 9.76, 17.553], [9.927, -0.274, 22.372], [8.176, 3.824, 22.798], [4.674, 3.823, 22.806], [4.64, 9.09, 15.073], [8.178, 1.018, 22.747], [1.179, 9.078, 22.796], [2.799, 7.253, 17.264], [8.363, 1.622, 14.54], [4.724, 4.905, 18.571], [9.926, 8.754, 20.983], [8.175, 9.076, 22.798], [4.676, 6.266, 22.748], [2.928, 4.973, 22.374], [9.924, 0.976, 20.787], [2.929, -0.277, 22.375], [1.174, 6.268, 22.741], [8.184, 2.093, 19.222], [1.172, 1.019, 22.744], [9.81, 0.939, 18.719], [9.926, 6.224, 18.687], [8.385, 4.926, 18.469], [6.427, -0.276, 22.374], [2.929, 3.504, 20.983], [8.175, 2.388, 21.272], [8.345, 10.08, 18.755], [6.423, 3.505, 20.985], [2.928, 0.977, 20.792], [4.677, 9.074, 22.801], [0.988, 3.308, 17.079], [6.421, 6.227, 20.792], [4.921, 1.358, 14.861], [6.424, 8.755, 20.982], [1.072, 2.255, 19.083], [9.926, 6.226, 20.788], [8.175, 7.639, 21.272], [6.425, 4.973, 22.376], [1.341, 8.698, 17.284], [6.138, 9.564, 17.692], [8.025, 8.614, 17.355], [7.288, 8.352, 15.332], [4.666, 8.257, 17.164], [1.179, 3.826, 22.798], [2.928, 6.227, 20.79], [4.68, 1.017, 22.75], [6.702, 6.861, 17.186], [8.178, 6.265, 22.742], [6.609, 2.327, 15.194], [6.713, 6.155, 15.217], [9.928, 3.502, 20.983], [4.676, 7.637, 21.273], [1.178, 2.388, 21.271], [9.928, 4.974, 22.371], [9.961, 7.678, 17.244], [6.56, 0.876, 18.642], [8.876, 10.098, 16.245], [4.676, 2.386, 21.275], [6.425, 0.979, 20.79], [2.337, 7.798, 14.785], [6.784, 8.707, 13.661], [1.171, 4.986, 18.208], [4.097, 7.457, 14.344], [10.112, 1.842, 16.858], [7.021, 0.521, 10.683], [5.8, 7.136, 13.523], [9.755, 0.758, 15.323], [1.515, 9.815, 14.002], [3.081, 10.384, 13.512], [0.238, 4.141, 15.391]]}, "run_times": ["melt and quench of 2 cells with the learned potential PET-MAD, 64 runs (155 atoms): 1,878 to 4,129 s each on 4 vCPUs (AMD EPYC, Intel Xeon).", "r²SCAN relaxation, 128 runs (155 atoms): 105 to 705 s each on 16 vCPUs (AMD EPYC, Intel Xeon).", "HSE06 single point, 4 runs (155 atoms): 358 to 824 s each on 16 vCPUs (AMD EPYC, Intel Xeon)."]}